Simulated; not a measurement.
{"material": "amorphous Si₀.₈In₀.₂O₁.₁₆N₀.₅ on 4H-SiC", "family": "amorphous insulators on GaN and silicon carbide", "design": {"channel": "4H-SiC", "host": "Si", "guest": "In", "share": 0.2, "nitrogen": 0.3}, "what": "one periodic stack of amorphous Si₀.₈In₀.₂O₁.₁₆N₀.₅ and 4H-SiC(0001), with two interfaces", "formula": "In9C120H24N25O58Si155", "method": "Quenched from the melt with the learned potential PET-MAD, and partly relaxed in r²SCAN with the channel's inner planes held. The barriers use this stack's line-up, HSE06 edges for the channel, and dielectric-dependent PBE0 edges for the vibrating glass. The channel is two mirrored halves, whose backs are capped with hydrogen and face each other across a gap.", "check_against_measurements": {"summary": "Barriers for holes were compared with 18 photoemission values from three groups, mostly of simple oxides on GaN. A change of insulator within one group's values was 0.63 eV off, against 1.03 eV for predicting no change, but among the metal oxides alone it was hardly better than predicting no change. Barriers for electrons failed the same check (1.6 eV off, no better than no change), and oxynitrides, the interface's own dipole and the other properties are unchecked.", "properties": {"barrier for holes": {"bar": "missed, with an error in a change of 0.63 eV, where 0.5 was allowed and predicting no change gives 1.03", "least_change_taken_as_resolved": "0.65 eV"}}, "failed": {"barrier for electrons": "an error in a change of 1.63 eV, against a bar of 0.50 and 1.60 for predicting no change"}}, "known_limit": "Against 12 measured cases on GaN and SiC, ten of this method's conduction edges were within about 0.8 eV, as often high as low. MgO's was about 3 eV too low, and that of an oxide of Al and Ti 1.5 eV too high. So a change in the barrier for electrons between insulators was no better than predicting none.", "caveats": ["By our own rule, a cell is partly crystallised if its cations' strongest Bragg peak is over half a perfect crystal's. Glassy ones have 0.15 to 0.4 of it, and some lie between.", "The hybrid's gaps of these glasses can miss those of real films by about 2 eV either way. Silica's is 9.9 eV against a measured 8.9 (Afanas'ev and Stesmans, 2000), and MgO's barriers on GaN are 2.3 eV for holes and 0.1 for electrons, against a measured 1.2 and 2.8 (Supardan and colleagues, 2019)."], "against_photoemission": "This very pair wasn't compared. In the check's SiO₂ on 4H-SiC, the insulator's conduction edge over the channel's valence edge is 0.13 eV above one group's measured value, and the barrier for holes is 0.88 eV above one group's measured value. Nitrogen moves the valence edge, and this design may miss by another amount.", "quench_ps": 13.8, "partly_crystallised": false, "strongest_bragg_peak_of_the_cations": 0.177, "barriers_ev": {"electrons": 0.407, "holes": 1.712}, "r2scan_gap_at_one_k_point_ev": 1.69, "largest_force_left_ev_angstrom": 0.044, "structure_from_learned_potential": {"lattice_angstrom": [[9.228, 5.328, 0.0], [-9.228, 5.328, 0.0], [0.0, 0.0, 46.545]], "sites_fractional": [["Si", 0.9945, 0.4958, 0.5913], ["Si", 0.1611, 0.8282, 0.5884], ["Si", 0.9981, 0.0086, 0.5895], ["Si", 0.1649, 0.3357, 0.5883], ["Si", 0.3316, 0.6623, 0.5885], ["Si", 0.3219, 0.1593, 0.5892], ["Si", 0.5061, 0.5026, 0.5892], ["Si", 0.6634, 0.8316, 0.5893], ["Si", 0.5003, 0.9983, 0.5881], ["Si", 0.6603, 0.3244, 0.5893], ["Si", 0.8338, 0.6729, 0.5899], ["Si", 0.8289, 0.1672, 0.5859], ["C", 0.1632, 0.6614, 0.5762], ["C", 0.33, 0.9968, 0.5758], ["C", 0.1641, 0.1692, 0.5746], ["C", 0.3354, 0.4989, 0.5757], ["C", 0.4968, 0.8294, 0.5752], ["C", 0.4942, 0.329, 0.5768], ["C", 0.6682, 0.6687, 0.5749], ["C", 0.829, 0.9982, 0.5753], ["C", 0.6634, 0.1646, 0.5733], ["C", 0.8299, 0.4997, 0.5776], ["C", 0.9994, 0.8386, 0.5758], ["C", 0.9985, 0.3355, 0.5745], ["Si", 0.1657, 0.6652, 0.535], ["Si", 0.3326, 0.9994, 0.5349], ["Si", 0.1663, 0.1671, 0.5345], ["Si", 0.3339, 0.4996, 0.5348], ["Si", 0.4995, 0.8325, 0.5346], ["Si", 0.4987, 0.3324, 0.5353], ["Si", 0.6673, 0.6674, 0.5347], ["Si", 0.8325, 0.9989, 0.5347], ["Si", 0.6661, 0.1665, 0.5339], ["Si", 0.833, 0.4999, 0.5357], ["Si", 0.9997, 0.8347, 0.535], ["Si", 1.0, 0.3346, 0.5344], ["C", 0.1667, 0.5, 0.5213], ["C", 0.3333, 0.8333, 0.5213], ["C", 0.1667, 1.0, 0.5213], ["C", 0.3333, 0.3333, 0.5213], ["C", 0.5, 0.6667, 0.5213], ["C", 0.5, 0.1667, 0.5213], ["C", 0.6667, 0.5, 0.5213], ["C", 0.8333, 0.8333, 0.5213], ["C", 0.6667, 1.0, 0.5213], ["C", 0.8333, 0.3333, 0.5213], ["C", 0.0, 0.6667, 0.5213], ["C", 0.0, 0.1667, 0.5213], ["Si", 0.1667, 0.5, 0.4806], ["Si", 0.3333, 0.8333, 0.4806], ["Si", 0.1667, 1.0, 0.4806], ["Si", 0.3333, 0.3333, 0.4806], ["Si", 0.5, 0.6667, 0.4806], ["Si", 0.5, 0.1667, 0.4806], ["Si", 0.6667, 0.5, 0.4806], ["Si", 0.8333, 0.8333, 0.4806], ["Si", 0.6667, 1.0, 0.4806], ["Si", 0.8333, 0.3333, 0.4806], ["Si", 0.0, 0.6667, 0.4806], ["Si", 0.0, 0.1667, 0.4806], ["C", 0.1667, 0.6667, 0.467], ["C", 0.3333, 0.0, 0.467], ["C", 0.1667, 0.1667, 0.467], ["C", 0.3333, 0.5, 0.467], ["C", 0.5, 0.8333, 0.467], ["C", 0.5, 0.3333, 0.467], ["C", 0.6667, 0.6667, 0.467], ["C", 0.8333, 0.0, 0.467], ["C", 0.6667, 0.1667, 0.467], ["C", 0.8333, 0.5, 0.467], ["C", 0.0, 0.8333, 0.467], ["C", 0.0, 0.3333, 0.467], ["Si", 0.1667, 0.6667, 0.4265], ["Si", 0.3333, 0.0, 0.4265], ["Si", 0.1667, 0.1667, 0.4265], ["Si", 0.3333, 0.5, 0.4265], ["Si", 0.5, 0.8333, 0.4265], ["Si", 0.5, 0.3333, 0.4265], ["Si", 0.6667, 0.6667, 0.4265], ["Si", 0.8333, 0.0, 0.4265], ["Si", 0.6667, 0.1667, 0.4265], ["Si", 0.8333, 0.5, 0.4265], ["Si", 0.0, 0.8333, 0.4265], ["Si", 0.0, 0.3333, 0.4265], ["C", 1.0, 0.5, 0.4131], ["C", 0.1667, 0.8333, 0.4131], ["C", 0.0, 0.0, 0.4131], ["C", 0.1667, 0.3333, 0.4131], ["C", 0.3333, 0.6667, 0.4131], ["C", 0.3333, 0.1667, 0.4131], ["C", 0.5, 0.5, 0.4131], ["C", 0.6667, 0.8333, 0.4131], ["C", 0.5, 1.0, 0.4131], ["C", 0.6667, 0.3333, 0.4131], ["C", 0.8333, 0.6667, 0.4131], ["C", 0.8333, 0.1667, 0.4131], ["Si", 1.0, 0.5, 0.3724], ["Si", 0.1667, 0.8333, 0.3724], ["Si", 0.0, 0.0, 0.3724], ["Si", 0.1667, 0.3333, 0.3724], ["Si", 0.3333, 0.6667, 0.3724], ["Si", 0.3333, 0.1667, 0.3724], ["Si", 0.5, 0.5, 0.3724], ["Si", 0.6667, 0.8333, 0.3724], ["Si", 0.5, 1.0, 0.3724], ["Si", 0.6667, 0.3333, 0.3724], ["Si", 0.8333, 0.6667, 0.3724], ["Si", 0.8333, 0.1667, 0.3724], ["C", 0.1667, 0.6667, 0.3588], ["C", 0.3333, 0.0, 0.3588], ["C", 0.1667, 0.1667, 0.3588], ["C", 0.3333, 0.5, 0.3588], ["C", 0.5, 0.8333, 0.3588], ["C", 0.5, 0.3333, 0.3588], ["C", 0.6667, 0.6667, 0.3588], ["C", 0.8333, 0.0, 0.3588], ["C", 0.6667, 0.1667, 0.3588], ["C", 0.8333, 0.5, 0.3588], ["C", 0.0, 0.8333, 0.3588], ["C", 0.0, 0.3333, 0.3588], ["H", 0.1667, 0.6667, 0.3358], ["H", 0.3333, 0.0, 0.3358], ["H", 0.1667, 0.1667, 0.3358], ["H", 0.3333, 0.5, 0.3358], ["H", 0.5, 0.8333, 0.3358], ["H", 0.5, 0.3333, 0.3358], ["H", 0.6667, 0.6667, 0.3358], ["H", 0.8333, 0.0, 0.3358], ["H", 0.6667, 0.1667, 0.3358], ["H", 0.8333, 0.5, 0.3358], ["H", 0.0, 0.8333, 0.3358], ["H", 0.0, 0.3333, 0.3358], ["Si", 0.9964, 0.5062, 0.9999], ["Si", 0.171, 0.8415, 0.0], ["Si", 0.0105, 0.0099, 0.0015], ["Si", 0.1727, 0.3575, 0.9974], ["Si", 0.347, 0.6808, 0.998], ["Si", 0.3371, 0.1754, 0.0021], ["Si", 0.5031, 0.5003, 0.9968], ["Si", 0.6721, 0.8474, 0.003], ["Si", 0.502, 0.0036, 0.0008], ["Si", 0.6679, 0.3361, 0.9999], ["Si", 0.837, 0.676, 0.9994], ["Si", 0.8412, 0.1753, 0.9988], ["C", 0.172, 0.6735, 0.0115], ["C", 0.3354, 0.0056, 0.014], ["C", 0.1712, 0.1815, 0.0127], ["C", 0.3424, 0.5107, 0.0121], ["C", 0.5038, 0.8407, 0.0153], ["C", 0.504, 0.3394, 0.0138], ["C", 0.6678, 0.6727, 0.0116], ["C", 0.8438, 0.0098, 0.014], ["C", 0.6715, 0.171, 0.0128], ["C", 0.8308, 0.5064, 0.0136], ["C", 0.0047, 0.8396, 0.0139], ["C", 0.0029, 0.3421, 0.0131], ["Si", 0.168, 0.6679, 0.0533], ["Si", 0.3335, 0.0004, 0.0544], ["Si", 0.1672, 0.1702, 0.0539], ["Si", 0.3351, 0.5017, 0.0532], ["Si", 0.4997, 0.8336, 0.0549], ["Si", 0.5008, 0.3349, 0.0542], ["Si", 0.666, 0.6666, 0.0534], ["Si", 0.8356, 0.0022, 0.0545], ["Si", 0.6679, 0.1675, 0.0538], ["Si", 0.8324, 0.501, 0.054], ["Si", 0.0007, 0.8339, 0.0544], ["Si", 0.0007, 0.3346, 0.0537], ["C", 0.1667, 0.5, 0.0675], ["C", 0.3333, 0.8333, 0.0675], ["C", 0.1667, 1.0, 0.0675], ["C", 0.3333, 0.3333, 0.0675], ["C", 0.5, 0.6667, 0.0675], ["C", 0.5, 0.1667, 0.0675], ["C", 0.6667, 0.5, 0.0675], ["C", 0.8333, 0.8333, 0.0675], ["C", 0.6667, 1.0, 0.0675], ["C", 0.8333, 0.3333, 0.0675], ["C", 0.0, 0.6667, 0.0675], ["C", 0.0, 0.1667, 0.0675], ["Si", 0.1667, 0.5, 0.1082], ["Si", 0.3333, 0.8333, 0.1082], ["Si", 0.1667, 1.0, 0.1082], ["Si", 0.3333, 0.3333, 0.1082], ["Si", 0.5, 0.6667, 0.1082], ["Si", 0.5, 0.1667, 0.1082], ["Si", 0.6667, 0.5, 0.1082], ["Si", 0.8333, 0.8333, 0.1082], ["Si", 0.6667, 1.0, 0.1082], ["Si", 0.8333, 0.3333, 0.1082], ["Si", 0.0, 0.6667, 0.1082], ["Si", 0.0, 0.1667, 0.1082], ["C", 0.1667, 0.6667, 0.1217], ["C", 0.3333, 0.0, 0.1217], ["C", 0.1667, 0.1667, 0.1217], ["C", 0.3333, 0.5, 0.1217], ["C", 0.5, 0.8333, 0.1217], ["C", 0.5, 0.3333, 0.1217], ["C", 0.6667, 0.6667, 0.1217], ["C", 0.8333, 0.0, 0.1217], ["C", 0.6667, 0.1667, 0.1217], ["C", 0.8333, 0.5, 0.1217], ["C", 0.0, 0.8333, 0.1217], ["C", 0.0, 0.3333, 0.1217], ["Si", 0.1667, 0.6667, 0.1623], ["Si", 0.3333, 0.0, 0.1623], ["Si", 0.1667, 0.1667, 0.1623], ["Si", 0.3333, 0.5, 0.1623], ["Si", 0.5, 0.8333, 0.1623], ["Si", 0.5, 0.3333, 0.1623], ["Si", 0.6667, 0.6667, 0.1623], ["Si", 0.8333, 0.0, 0.1623], ["Si", 0.6667, 0.1667, 0.1623], ["Si", 0.8333, 0.5, 0.1623], ["Si", 0.0, 0.8333, 0.1623], ["Si", 0.0, 0.3333, 0.1623], ["C", 1.0, 0.5, 0.1757], ["C", 0.1667, 0.8333, 0.1757], ["C", 0.0, 0.0, 0.1757], ["C", 0.1667, 0.3333, 0.1757], ["C", 0.3333, 0.6667, 0.1757], ["C", 0.3333, 0.1667, 0.1757], ["C", 0.5, 0.5, 0.1757], ["C", 0.6667, 0.8333, 0.1757], ["C", 0.5, 1.0, 0.1757], ["C", 0.6667, 0.3333, 0.1757], ["C", 0.8333, 0.6667, 0.1757], ["C", 0.8333, 0.1667, 0.1757], ["Si", 1.0, 0.5, 0.2164], ["Si", 0.1667, 0.8333, 0.2164], ["Si", 0.0, 0.0, 0.2164], ["Si", 0.1667, 0.3333, 0.2164], ["Si", 0.3333, 0.6667, 0.2164], ["Si", 0.3333, 0.1667, 0.2164], ["Si", 0.5, 0.5, 0.2164], ["Si", 0.6667, 0.8333, 0.2164], ["Si", 0.5, 1.0, 0.2164], ["Si", 0.6667, 0.3333, 0.2164], ["Si", 0.8333, 0.6667, 0.2164], ["Si", 0.8333, 0.1667, 0.2164], ["C", 0.1667, 0.6667, 0.2299], ["C", 0.3333, 0.0, 0.2299], ["C", 0.1667, 0.1667, 0.2299], ["C", 0.3333, 0.5, 0.2299], ["C", 0.5, 0.8333, 0.2299], ["C", 0.5, 0.3333, 0.2299], ["C", 0.6667, 0.6667, 0.2299], ["C", 0.8333, 0.0, 0.2299], ["C", 0.6667, 0.1667, 0.2299], ["C", 0.8333, 0.5, 0.2299], ["C", 0.0, 0.8333, 0.2299], ["C", 0.0, 0.3333, 0.2299], ["H", 0.1667, 0.6667, 0.2529], ["H", 0.3333, 0.0, 0.2529], ["H", 0.1667, 0.1667, 0.2529], ["H", 0.3333, 0.5, 0.2529], ["H", 0.5, 0.8333, 0.2529], ["H", 0.5, 0.3333, 0.2529], ["H", 0.6667, 0.6667, 0.2529], ["H", 0.8333, 0.0, 0.2529], ["H", 0.6667, 0.1667, 0.2529], ["H", 0.8333, 0.5, 0.2529], ["H", 0.0, 0.8333, 0.2529], ["H", 0.0, 0.3333, 0.2529], ["O", 0.9861, 0.6481, 0.6696], ["O", 0.3632, 0.4878, 0.67], ["N", 0.5053, 0.2719, 0.8216], ["O", 0.1883, 0.0358, 0.9167], ["O", 0.2, 0.3423, 0.7154], ["O", 0.148, 0.2684, 0.7823], ["Si", 0.3417, 0.927, 0.7834], ["Si", 0.5897, 0.1388, 0.8989], ["O", 0.3774, 0.0301, 0.6647], ["O", 0.6468, 0.2876, 0.6229], ["O", 0.3086, 0.079, 0.8653], ["N", 0.6469, 0.0483, 0.922], ["Si", 0.0322, 0.3234, 0.7763], ["Si", 0.1887, 0.0247, 0.9511], ["N", 0.7139, 0.7781, 0.872], ["Si", 0.3203, 0.1564, 0.8955], ["O", 0.0466, 0.9832, 0.776], ["Si", 0.5391, 0.8765, 0.6416], ["N", 0.43, 0.5411, 0.8537], ["O", 0.9305, 0.1866, 0.6699], ["N", 0.5054, 0.4682, 0.9594], ["O", 0.3336, 0.6459, 0.6246], ["O", 0.0707, 0.9119, 0.6636], ["Si", 0.746, 0.6539, 0.8882], ["O", 0.4139, 0.8318, 0.7743], ["O", 0.2529, 0.1202, 0.7245], ["O", 0.9243, 0.2984, 0.9124], ["N", 0.3367, 0.169, 0.9651], ["O", 0.6826, 0.8927, 0.969], ["O", 0.8943, 0.7377, 0.9083], ["Si", 0.6699, 0.6707, 0.6417], ["Si", 0.8018, 0.4282, 0.863], ["Si", 0.1546, 0.0674, 0.6475], ["Si", 0.836, 0.1423, 0.8079], ["N", 0.3756, 0.9748, 0.8197], ["In", 0.5965, 0.7721, 0.7038], ["O", 0.5292, 0.307, 0.7264], ["O", 0.4385, 0.015, 0.7191], ["In", 0.8332, 0.8573, 0.9378], ["O", 0.493, 0.294, 0.6597], ["N", 0.1374, 0.5822, 0.9195], ["Si", 0.255, 0.4984, 0.6453], ["O", 0.8544, 0.1807, 0.9642], ["Si", 0.8339, 0.1455, 0.9293], ["O", 0.9883, 0.489, 0.6272], ["O", 0.3941, 0.083, 0.7671], ["Si", 0.9984, 0.7627, 0.6458], ["O", 0.5237, 0.8326, 0.8398], ["In", 0.4698, 0.4493, 0.8157], ["O", 0.4919, 0.9784, 0.9664], ["N", 0.0826, 0.4799, 0.7599], ["Si", 0.5225, 0.9833, 0.8376], ["Si", 0.805, 0.213, 0.6851], ["O", 0.1681, 0.8649, 0.963], ["Si", 0.8398, 0.0504, 0.7365], ["N", 0.6369, 0.1469, 0.6737], ["Si", 0.0441, 0.4442, 0.8959], ["Si", 0.9994, 0.5078, 0.6629], ["O", 0.8488, 0.6975, 0.964], ["Si", 0.0208, 0.8237, 0.7862], ["O", 0.2191, 0.1358, 0.8191], ["N", 0.8727, 0.6883, 0.7696], ["O", 0.2885, 0.1272, 0.624], ["O", 0.8733, 0.388, 0.6834], ["In", 0.3134, 0.6199, 0.7629], ["O", 0.7133, 0.3278, 0.777], ["O", 0.8787, 0.1538, 0.7677], ["Si", 0.2644, 0.4921, 0.6973], ["Si", 0.479, 0.001, 0.6863], ["N", 0.0114, 0.0518, 0.6262], ["In", 0.0003, 0.655, 0.9364], ["O", 0.955, 0.3155, 0.8072], ["O", 0.6163, 0.5432, 0.9092], ["N", 0.7098, 0.876, 0.7417], ["N", 0.9266, 0.0592, 0.8184], ["O", 0.9645, 0.5034, 0.8749], ["Si", 0.4101, 0.1402, 0.7336], ["N", 0.1508, 0.3437, 0.6258], ["O", 0.3722, 0.6192, 0.7194], ["Si", 0.516, 0.577, 0.9304], ["O", 0.5982, 0.7577, 0.9283], ["Si", 0.6623, 0.2784, 0.8095], ["O", 0.6416, 0.3154, 0.9647], ["N", 0.4788, 0.2058, 0.9146], ["N", 0.8346, 0.698, 0.6273], ["O", 0.1767, 0.1745, 0.6742], ["O", 0.9038, 0.0494, 0.9198], ["Si", 0.3505, 0.1144, 0.8313], ["In", 0.5669, 0.4358, 0.6904], ["Si", 0.0856, 0.1108, 0.799], ["O", 0.4632, 0.5539, 0.7772], ["O", 0.0368, 0.0093, 0.9654], ["N", 0.6461, 0.8147, 0.6276], ["O", 0.9701, 0.503, 0.9663], ["In", 0.9036, 0.5138, 0.7678], ["O", 0.1489, 0.4124, 0.8755], ["In", 0.6881, 0.7155, 0.771], ["O", 0.1812, 0.4093, 0.9634], ["Si", 0.3133, 0.4478, 0.8817], ["O", 0.844, 0.177, 0.6206], ["N", 0.6664, 0.6543, 0.6783], ["Si", 0.5475, 0.8796, 0.9471], ["Si", 0.5324, 0.1728, 0.6481], ["O", 0.9912, 0.0775, 0.7224], ["O", 0.5202, 0.0315, 0.8709], ["N", 0.378, 0.7019, 0.9608], ["Si", 0.5697, 0.7124, 0.8477], ["O", 0.303, 0.292, 0.8868], ["N", 0.4983, 0.8546, 0.6767], ["Si", 0.1524, 0.1725, 0.7089], ["O", 0.1283, 0.7976, 0.6227], ["O", 0.0101, 0.8191, 0.8212], ["In", 0.8704, 0.8667, 0.8398], ["O", 0.7563, 0.551, 0.8647], ["Si", 0.984, 0.1898, 0.6372], ["Si", 0.2518, 0.5534, 0.9405], ["O", 0.5375, 0.5293, 0.624], ["N", 0.3535, 0.524, 0.9153], ["O", 0.7889, 0.1429, 0.7169], ["N", 0.6719, 0.1158, 0.8179], ["N", 0.157, 0.5175, 0.6729], ["O", 0.6569, 0.7022, 0.8181], ["N", 0.5156, 0.9989, 0.624], ["Si", 0.4966, 0.2937, 0.9481], ["O", 0.793, 0.4015, 0.8291], ["O", 0.167, 0.8191, 0.7778], ["O", 0.7093, 0.2872, 0.8826]]}, "structure_after_r2scan": {"lattice_angstrom": [[9.228, 5.328, 0.0], [-9.228, 5.328, 0.0], [0.0, 0.0, 46.545]], "sites_fractional": [["Si", 0.9934, 0.4924, 0.5912], ["Si", 0.1597, 0.8246, 0.5884], ["Si", 0.9977, 0.0049, 0.5895], ["Si", 0.164, 0.3323, 0.5883], ["Si", 0.3301, 0.6588, 0.5885], ["Si", 0.3214, 0.1559, 0.5893], ["Si", 0.5048, 0.4988, 0.5891], ["Si", 0.6627, 0.8279, 0.5893], ["Si", 0.4999, 0.995, 0.5883], ["Si", 0.6586, 0.3203, 0.5895], ["Si", 0.8325, 0.6687, 0.5898], ["Si", 0.8287, 0.1643, 0.5861], ["C", 0.1625, 0.6587, 0.5763], ["C", 0.3295, 0.9936, 0.576], ["C", 0.1638, 0.1662, 0.5746], ["C", 0.3345, 0.496, 0.5758], ["C", 0.4958, 0.8261, 0.5754], ["C", 0.4935, 0.326, 0.5768], ["C", 0.6671, 0.6654, 0.5749], ["C", 0.8283, 0.9952, 0.5753], ["C", 0.6632, 0.1619, 0.5735], ["C", 0.8285, 0.496, 0.5778], ["C", 0.9984, 0.8351, 0.5757], ["C", 0.9978, 0.3326, 0.5746], ["Si", 0.1657, 0.6646, 0.5351], ["Si", 0.3326, 0.9989, 0.5351], ["Si", 0.1663, 0.1667, 0.5345], ["Si", 0.3337, 0.499, 0.5348], ["Si", 0.4993, 0.8319, 0.5347], ["Si", 0.4984, 0.3317, 0.5354], ["Si", 0.6672, 0.6669, 0.5347], ["Si", 0.8323, 0.9983, 0.5347], ["Si", 0.6661, 0.166, 0.534], ["Si", 0.8326, 0.4991, 0.5358], ["Si", 0.9995, 0.8343, 0.535], ["Si", 0.9998, 0.3341, 0.5345], ["C", 0.1667, 0.5, 0.5213], ["C", 0.3333, 0.8333, 0.5213], ["C", 0.1667, 1.0, 0.5213], ["C", 0.3333, 0.3333, 0.5213], ["C", 0.5, 0.6667, 0.5213], ["C", 0.5, 0.1667, 0.5213], ["C", 0.6667, 0.5, 0.5213], ["C", 0.8333, 0.8333, 0.5213], ["C", 0.6667, 1.0, 0.5213], ["C", 0.8333, 0.3333, 0.5213], ["C", 0.0, 0.6667, 0.5213], ["C", 0.0, 0.1667, 0.5213], ["Si", 0.1667, 0.5, 0.4806], ["Si", 0.3333, 0.8333, 0.4806], ["Si", 0.1667, 1.0, 0.4806], ["Si", 0.3333, 0.3333, 0.4806], ["Si", 0.5, 0.6667, 0.4806], ["Si", 0.5, 0.1667, 0.4806], ["Si", 0.6667, 0.5, 0.4806], ["Si", 0.8333, 0.8333, 0.4806], ["Si", 0.6667, 1.0, 0.4806], ["Si", 0.8333, 0.3333, 0.4806], ["Si", 0.0, 0.6667, 0.4806], ["Si", 0.0, 0.1667, 0.4806], ["C", 0.1667, 0.6667, 0.467], ["C", 0.3333, 0.0, 0.467], ["C", 0.1667, 0.1667, 0.467], ["C", 0.3333, 0.5, 0.467], ["C", 0.5, 0.8333, 0.467], ["C", 0.5, 0.3333, 0.467], ["C", 0.6667, 0.6667, 0.467], ["C", 0.8333, 0.0, 0.467], ["C", 0.6667, 0.1667, 0.467], ["C", 0.8333, 0.5, 0.467], ["C", 0.0, 0.8333, 0.467], ["C", 0.0, 0.3333, 0.467], ["Si", 0.1667, 0.6667, 0.4265], ["Si", 0.3333, 0.0, 0.4265], ["Si", 0.1667, 0.1667, 0.4265], ["Si", 0.3333, 0.5, 0.4265], ["Si", 0.5, 0.8333, 0.4265], ["Si", 0.5, 0.3333, 0.4265], ["Si", 0.6667, 0.6667, 0.4265], ["Si", 0.8333, 0.0, 0.4265], ["Si", 0.6667, 0.1667, 0.4265], ["Si", 0.8333, 0.5, 0.4265], ["Si", 0.0, 0.8333, 0.4265], ["Si", 0.0, 0.3333, 0.4265], ["C", 1.0, 0.5, 0.4131], ["C", 0.1667, 0.8333, 0.4131], ["C", 0.0, 0.0, 0.4131], ["C", 0.1667, 0.3333, 0.4131], ["C", 0.3333, 0.6667, 0.4131], ["C", 0.3333, 0.1667, 0.4131], ["C", 0.5, 0.5, 0.4131], ["C", 0.6667, 0.8333, 0.4131], ["C", 0.5, 1.0, 0.4131], ["C", 0.6667, 0.3333, 0.4131], ["C", 0.8333, 0.6667, 0.4131], ["C", 0.8333, 0.1667, 0.4131], ["Si", 1.0, 0.5, 0.3724], ["Si", 0.1667, 0.8333, 0.3724], ["Si", 0.0, 0.0, 0.3724], ["Si", 0.1667, 0.3333, 0.3724], ["Si", 0.3333, 0.6667, 0.3724], ["Si", 0.3333, 0.1667, 0.3724], ["Si", 0.5, 0.5, 0.3724], ["Si", 0.6667, 0.8333, 0.3724], ["Si", 0.5, 1.0, 0.3724], ["Si", 0.6667, 0.3333, 0.3724], ["Si", 0.8333, 0.6667, 0.3724], ["Si", 0.8333, 0.1667, 0.3724], ["C", 0.1667, 0.6667, 0.3588], ["C", 0.3333, 0.0, 0.3588], ["C", 0.1667, 0.1667, 0.3588], ["C", 0.3333, 0.5, 0.3588], ["C", 0.5, 0.8333, 0.3588], ["C", 0.5, 0.3333, 0.3588], ["C", 0.6667, 0.6667, 0.3588], ["C", 0.8333, 0.0, 0.3588], ["C", 0.6667, 0.1667, 0.3588], ["C", 0.8333, 0.5, 0.3588], ["C", 0.0, 0.8333, 0.3588], ["C", 0.0, 0.3333, 0.3588], ["H", 0.1667, 0.6667, 0.3358], ["H", 0.3333, 0.0, 0.3358], ["H", 0.1667, 0.1667, 0.3358], ["H", 0.3333, 0.5, 0.3358], ["H", 0.5, 0.8333, 0.3358], ["H", 0.5, 0.3333, 0.3358], ["H", 0.6667, 0.6667, 0.3358], ["H", 0.8333, 0.0, 0.3358], ["H", 0.6667, 0.1667, 0.3358], ["H", 0.8333, 0.5, 0.3358], ["H", 0.0, 0.8333, 0.3358], ["H", 0.0, 0.3333, 0.3358], ["Si", 0.9951, 0.5019, 0.9999], ["Si", 0.1693, 0.8372, 0.0003], ["Si", 0.0082, 0.0057, 0.0015], ["Si", 0.1708, 0.352, 0.9977], ["Si", 0.3447, 0.6757, 0.9981], ["Si", 0.3351, 0.1711, 0.002], ["Si", 0.5013, 0.4954, 0.9971], ["Si", 0.6705, 0.843, 0.003], ["Si", 0.5005, 0.999, 0.0007], ["Si", 0.6663, 0.3317, 0.9998], ["Si", 0.8358, 0.6722, 0.9995], ["Si", 0.8393, 0.171, 0.9989], ["C", 0.1706, 0.67, 0.0116], ["C", 0.3344, 0.0023, 0.0139], ["C", 0.1697, 0.1778, 0.0127], ["C", 0.3406, 0.5066, 0.0122], ["C", 0.5023, 0.8366, 0.0153], ["C", 0.5026, 0.3351, 0.0139], ["C", 0.6666, 0.6692, 0.0116], ["C", 0.8419, 0.006, 0.014], ["C", 0.67, 0.1673, 0.0127], ["C", 0.8296, 0.5027, 0.0134], ["C", 0.0033, 0.8362, 0.014], ["C", 0.0015, 0.3382, 0.0131], ["Si", 0.1677, 0.6673, 0.0533], ["Si", 0.3334, 0.9998, 0.0544], ["Si", 0.1669, 0.1696, 0.0538], ["Si", 0.3349, 0.5012, 0.0532], ["Si", 0.4995, 0.833, 0.0548], ["Si", 0.5005, 0.3341, 0.0542], ["Si", 0.6657, 0.6659, 0.0534], ["Si", 0.8355, 0.0016, 0.0544], ["Si", 0.6676, 0.1668, 0.0537], ["Si", 0.832, 0.5002, 0.0539], ["Si", 0.0004, 0.8332, 0.0544], ["Si", 0.0003, 0.3339, 0.0537], ["C", 0.1667, 0.5, 0.0675], ["C", 0.3333, 0.8333, 0.0675], ["C", 0.1667, 1.0, 0.0675], ["C", 0.3333, 0.3333, 0.0675], ["C", 0.5, 0.6667, 0.0675], ["C", 0.5, 0.1667, 0.0675], ["C", 0.6667, 0.5, 0.0675], ["C", 0.8333, 0.8333, 0.0675], ["C", 0.6667, 1.0, 0.0675], ["C", 0.8333, 0.3333, 0.0675], ["C", 0.0, 0.6667, 0.0675], ["C", 0.0, 0.1667, 0.0675], ["Si", 0.1667, 0.5, 0.1082], ["Si", 0.3333, 0.8333, 0.1082], ["Si", 0.1667, 1.0, 0.1082], ["Si", 0.3333, 0.3333, 0.1082], ["Si", 0.5, 0.6667, 0.1082], ["Si", 0.5, 0.1667, 0.1082], ["Si", 0.6667, 0.5, 0.1082], ["Si", 0.8333, 0.8333, 0.1082], ["Si", 0.6667, 1.0, 0.1082], ["Si", 0.8333, 0.3333, 0.1082], ["Si", 0.0, 0.6667, 0.1082], ["Si", 0.0, 0.1667, 0.1082], ["C", 0.1667, 0.6667, 0.1217], ["C", 0.3333, 0.0, 0.1217], ["C", 0.1667, 0.1667, 0.1217], ["C", 0.3333, 0.5, 0.1217], ["C", 0.5, 0.8333, 0.1217], ["C", 0.5, 0.3333, 0.1217], ["C", 0.6667, 0.6667, 0.1217], ["C", 0.8333, 0.0, 0.1217], ["C", 0.6667, 0.1667, 0.1217], ["C", 0.8333, 0.5, 0.1217], ["C", 0.0, 0.8333, 0.1217], ["C", 0.0, 0.3333, 0.1217], ["Si", 0.1667, 0.6667, 0.1623], ["Si", 0.3333, 0.0, 0.1623], ["Si", 0.1667, 0.1667, 0.1623], ["Si", 0.3333, 0.5, 0.1623], ["Si", 0.5, 0.8333, 0.1623], ["Si", 0.5, 0.3333, 0.1623], ["Si", 0.6667, 0.6667, 0.1623], ["Si", 0.8333, 0.0, 0.1623], ["Si", 0.6667, 0.1667, 0.1623], ["Si", 0.8333, 0.5, 0.1623], ["Si", 0.0, 0.8333, 0.1623], ["Si", 0.0, 0.3333, 0.1623], ["C", 1.0, 0.5, 0.1757], ["C", 0.1667, 0.8333, 0.1757], ["C", 0.0, 0.0, 0.1757], ["C", 0.1667, 0.3333, 0.1757], ["C", 0.3333, 0.6667, 0.1757], ["C", 0.3333, 0.1667, 0.1757], ["C", 0.5, 0.5, 0.1757], ["C", 0.6667, 0.8333, 0.1757], ["C", 0.5, 1.0, 0.1757], ["C", 0.6667, 0.3333, 0.1757], ["C", 0.8333, 0.6667, 0.1757], ["C", 0.8333, 0.1667, 0.1757], ["Si", 1.0, 0.5, 0.2164], ["Si", 0.1667, 0.8333, 0.2164], ["Si", 0.0, 0.0, 0.2164], ["Si", 0.1667, 0.3333, 0.2164], ["Si", 0.3333, 0.6667, 0.2164], ["Si", 0.3333, 0.1667, 0.2164], ["Si", 0.5, 0.5, 0.2164], ["Si", 0.6667, 0.8333, 0.2164], ["Si", 0.5, 1.0, 0.2164], ["Si", 0.6667, 0.3333, 0.2164], ["Si", 0.8333, 0.6667, 0.2164], ["Si", 0.8333, 0.1667, 0.2164], ["C", 0.1667, 0.6667, 0.2299], ["C", 0.3333, 0.0, 0.2299], ["C", 0.1667, 0.1667, 0.2299], ["C", 0.3333, 0.5, 0.2299], ["C", 0.5, 0.8333, 0.2299], ["C", 0.5, 0.3333, 0.2299], ["C", 0.6667, 0.6667, 0.2299], ["C", 0.8333, 0.0, 0.2299], ["C", 0.6667, 0.1667, 0.2299], ["C", 0.8333, 0.5, 0.2299], ["C", 0.0, 0.8333, 0.2299], ["C", 0.0, 0.3333, 0.2299], ["H", 0.1667, 0.6667, 0.2529], ["H", 0.3333, 0.0, 0.2529], ["H", 0.1667, 0.1667, 0.2529], ["H", 0.3333, 0.5, 0.2529], ["H", 0.5, 0.8333, 0.2529], ["H", 0.5, 0.3333, 0.2529], ["H", 0.6667, 0.6667, 0.2529], ["H", 0.8333, 0.0, 0.2529], ["H", 0.6667, 0.1667, 0.2529], ["H", 0.8333, 0.5, 0.2529], ["H", 0.0, 0.8333, 0.2529], ["H", 0.0, 0.3333, 0.2529], ["O", 0.9835, 0.6405, 0.6696], ["O", 0.3602, 0.4801, 0.67], ["N", 0.4986, 0.2513, 0.8221], ["O", 0.1818, 0.0209, 0.9169], ["O", 0.1955, 0.3316, 0.7156], ["O", 0.1411, 0.2456, 0.7832], ["Si", 0.3358, 0.9068, 0.7839], ["Si", 0.5828, 0.1222, 0.8992], ["O", 0.3762, 0.0199, 0.6651], ["O", 0.642, 0.2802, 0.6231], ["O", 0.302, 0.061, 0.8659], ["N", 0.6423, 0.0344, 0.9222], ["Si", 0.0262, 0.3019, 0.7778], ["Si", 0.1848, 0.0164, 0.9513], ["N", 0.7067, 0.7569, 0.8721], ["Si", 0.3144, 0.1406, 0.8958], ["O", 0.0393, 0.9606, 0.7765], ["Si", 0.5388, 0.8706, 0.6418], ["N", 0.4228, 0.52, 0.8536], ["O", 0.9293, 0.1787, 0.6702], ["N", 0.5021, 0.4599, 0.9597], ["O", 0.3313, 0.6401, 0.6248], ["O", 0.0682, 0.9043, 0.6636], ["Si", 0.7391, 0.6346, 0.8886], ["O", 0.4087, 0.8118, 0.775], ["O", 0.251, 0.1106, 0.7252], ["O", 0.9188, 0.2865, 0.9128], ["N", 0.333, 0.1619, 0.9648], ["O", 0.6794, 0.8838, 0.9687], ["O", 0.8887, 0.7213, 0.9081], ["Si", 0.6676, 0.6629, 0.6417], ["Si", 0.7959, 0.4099, 0.8632], ["Si", 0.1527, 0.0602, 0.6476], ["Si", 0.8283, 0.1194, 0.8091], ["N", 0.3687, 0.9541, 0.8203], ["In", 0.5915, 0.7591, 0.7037], ["O", 0.5269, 0.2945, 0.7276], ["O", 0.4354, 0.0033, 0.7195], ["In", 0.8286, 0.8449, 0.9375], ["O", 0.4902, 0.2839, 0.6606], ["N", 0.1349, 0.5714, 0.9193], ["Si", 0.2534, 0.4923, 0.6453], ["O", 0.8516, 0.1717, 0.9642], ["Si", 0.8298, 0.1335, 0.9297], ["O", 0.9868, 0.4833, 0.6272], ["O", 0.3862, 0.0628, 0.7676], ["Si", 0.9957, 0.7555, 0.6457], ["O", 0.5178, 0.8125, 0.8403], ["In", 0.4665, 0.4301, 0.8156], ["O", 0.4871, 0.9681, 0.9664], ["N", 0.0769, 0.4594, 0.7619], ["Si", 0.5143, 0.9619, 0.8385], ["Si", 0.804, 0.2043, 0.6857], ["O", 0.1655, 0.8576, 0.9632], ["Si", 0.8363, 0.0363, 0.7368], ["N", 0.6356, 0.1383, 0.6744], ["Si", 0.0397, 0.4313, 0.8962], ["Si", 0.9969, 0.5003, 0.6629], ["O", 0.8483, 0.691, 0.964], ["Si", 0.015, 0.802, 0.7869], ["O", 0.2117, 0.1135, 0.8196], ["N", 0.8652, 0.6659, 0.7708], ["O", 0.2871, 0.121, 0.6242], ["O", 0.8718, 0.3796, 0.6835], ["In", 0.3074, 0.5995, 0.7634], ["O", 0.7069, 0.3047, 0.7777], ["O", 0.8725, 0.1349, 0.7686], ["Si", 0.2601, 0.4812, 0.6973], ["Si", 0.4776, 0.9915, 0.6869], ["N", 0.0108, 0.0466, 0.6262], ["In", 0.0008, 0.6472, 0.9365], ["O", 0.9491, 0.2919, 0.8088], ["O", 0.6099, 0.5259, 0.9097], ["N", 0.7082, 0.8609, 0.7416], ["N", 0.9174, 0.0337, 0.8187], ["O", 0.9588, 0.4875, 0.8748], ["Si", 0.4068, 0.1271, 0.7345], ["N", 0.1492, 0.3384, 0.6259], ["O", 0.3673, 0.6067, 0.7198], ["Si", 0.5118, 0.5652, 0.9306], ["O", 0.5945, 0.7452, 0.9283], ["Si", 0.655, 0.2561, 0.8102], ["O", 0.6385, 0.3076, 0.9645], ["N", 0.4734, 0.1916, 0.9147], ["N", 0.8329, 0.6926, 0.6273], ["O", 0.1747, 0.1648, 0.6747], ["O", 0.8998, 0.0378, 0.9197], ["Si", 0.3439, 0.0939, 0.8319], ["In", 0.5711, 0.4252, 0.6912], ["Si", 0.0777, 0.0873, 0.7997], ["O", 0.4591, 0.5346, 0.7771], ["O", 0.0346, 0.0034, 0.9654], ["N", 0.6441, 0.8078, 0.6276], ["O", 0.97, 0.4966, 0.9663], ["In", 0.8983, 0.4924, 0.7703], ["O", 0.1426, 0.3963, 0.876], ["In", 0.6846, 0.701, 0.7714], ["O", 0.1801, 0.4012, 0.9635], ["Si", 0.3071, 0.4312, 0.882], ["O", 0.8443, 0.1724, 0.6209], ["N", 0.6629, 0.6424, 0.6783], ["Si", 0.5429, 0.8686, 0.9474], ["Si", 0.5313, 0.1641, 0.6486], ["O", 0.9894, 0.0661, 0.7231], ["O", 0.5116, 0.0114, 0.8716], ["N", 0.3763, 0.6928, 0.9604], ["Si", 0.5629, 0.6917, 0.848], ["O", 0.2948, 0.2747, 0.8873], ["N", 0.4976, 0.8462, 0.6769], ["Si", 0.1503, 0.1618, 0.7094], ["O", 0.1251, 0.7913, 0.6226], ["O", 0.0069, 0.7982, 0.8218], ["In", 0.8651, 0.8425, 0.8405], ["O", 0.7471, 0.5301, 0.865], ["Si", 0.9838, 0.1842, 0.6374], ["Si", 0.2495, 0.543, 0.9404], ["O", 0.5362, 0.5226, 0.6239], ["N", 0.35, 0.5117, 0.9152], ["O", 0.7886, 0.1325, 0.7174], ["N", 0.6645, 0.0944, 0.8189], ["N", 0.1545, 0.5101, 0.673], ["O", 0.6505, 0.681, 0.8184], ["N", 0.5162, 0.994, 0.6243], ["Si", 0.4932, 0.2849, 0.9481], ["O", 0.7867, 0.3823, 0.8293], ["O", 0.1611, 0.7977, 0.7782], ["O", 0.7033, 0.2679, 0.8824]]}, "definitions": "The barrier for holes is the channel's valence edge less the insulator's, and that for electrons is the insulator's conduction edge less the channel's. By our own rule, the glass's valence edge passes over one filled level for every 20 anions, which in oxides usually puts it 0.2 to 0.7 eV under the highest, and with nitrogen can put it further. Its conduction edge passes over up to as many empty levels that are spread over fewer than ten atoms.", "run_times": ["r²SCAN and HSE06 on the channel's crystal (8 atoms): 8 s on 16 vCPUs (Intel Xeon).", "melt, quench and vibrations of the glass with PET-MAD, 6 runs (122 atoms): 2,942 to 3,242 s each on 4 vCPUs (AMD EPYC).", "r²SCAN relaxation of the glass in the DFT code, 5 runs (122 atoms): 268 to 362 s each on 16 vCPUs (Intel Xeon).", "levels of the glass in the DFT code, once with HSE06 and twice with dielectric-dependent PBE0, 5 runs (122 atoms): 294 to 440 s each on 16 vCPUs (Intel Xeon).", "r²SCAN relaxation of the glass in the DFT code, with no result: 646 s on 16 vCPUs (Intel Xeon).", "melt and quench of the insulator on the channel with PET-MAD, 10 runs (295 atoms): 784 to 2,052 s each on 16 vCPUs (AMD EPYC, Intel Xeon).", "r²SCAN relaxation of the stack in the DFT code, 10 runs (391 atoms): 206 to 407 s each on 16 vCPUs (Intel Xeon)."]}